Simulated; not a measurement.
{"formula": "SrGaTcO5", "space_group": "C2/c", "property": "band gap", "method": {"name": "HSE06, without phonons or spin–orbit coupling", "program": "dft", "known_error": "In our one test on a magnet of a 4d or 5d metal HSE06's gap was about 2 eV wider than the measured one, and in 44 magnetic insulators of 3d metals it missed by 0.7 eV on average."}, "notes": ["Whether the gap is direct is judged in the zone of the magnetic cell, which is twice as large as the crystal's primitive cell and folds its bands.", "The remaining notes are on the crystal's structure and ground state.", "r²SCAN can choose the wrong magnetic order, or give one to a crystal that really has none."], "caution": "Some of these results are doubtful; see the notes after them.", "values": {"band_gap_eV": 1.26, "gap_type": "direct", "least_direct_gap_eV": 1.26}, "structure": {"cell": {"a": 6.851, "b": 9.211, "c": 7.3, "beta": 114}, "sites": [["Sr", "4e", 0, 0.332, 0.25], ["Ga", "4e", 0, 0.6909, 0.25], ["Tc", "4a", 0, 0, 0], ["O", "4e", 0, 0.0481, 0.25], ["O", "8f", 0.0988, 0.2011, 0.5944], ["O", "8f", 0.2006, 0.4388, 0.9143]], "relaxed_in": "r²SCAN", "starting_structure": "a calculated one from the Alexandria database"}, "ground_state": {"method": "r²SCAN", "program": "dft", "energy_above_hull_meV_per_atom": 50, "band_gap_eV": 0.06, "magnetic_order": "antiferromagnetic"}, "notes_on_the_results": {"notes": ["HSE06 can hold up moments and open a false gap in a compound of a 4d or 5d metal that is really a metal, as many ruthenates and molybdates are."]}, "run_times": {"this_property": ["HSE06 single point with band energies (32 atoms, 3×3×3 k-mesh, bands at 10 k-points, spin-polarised): 3.0 min on 16 vCPUs (Intel Xeon)."]}}